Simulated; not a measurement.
{"formula": "Cd2Sn2SbP3", "space_group": "C2", "property": "relaxed structure and formation energy", "method": {"name": "r²SCAN+rVV10", "program": "dft", "known_error": "On compounds with a large volume per atom in our tests, it missed measured formation enthalpies by 0.06 eV per atom and volumes by 1.7% on average. Its competing phases and elements may have used one too. Put on one zero, their energies agreed within 0.13 meV per atom in nine of ten, but about one magnetic run in fifty ended in another state."}, "notes": ["A learned potential took the relaxation's first steps, and DFT finished it. No distortion of lower symmetry was looked for, except any that an order of spins or orbitals brings, so the crystal may be unstable against one.", "The values with spin–orbit coupling rest on a further run, with no atom moved. All the others leave it out.", "The hull is built from a list of measured and predicted phases of these elements, in the same method. Most of those were relaxed by a learned potential and then loosely by DFT, which in a few left the potential's cell as it was.", "A label such as P1 counts that element's sites, in the structure's order.", "Our list of phases has no other structure of this formula, so none was compared."], "caution": "Some of these results are doubtful; see the notes after them.", "structure": {"cell": {"a": 13.273, "b": 6.029, "c": 6.097, "beta": 116.65}, "sites": [["Cd", "4c", 0.1358, 0, 0.8632], ["Sn", "4c", 0.1286, 0.5332, 0.3909], ["Sb", "2a", 0, 0.2603, 0], ["P", "2b", 0, 0.7672, 0.5], ["P", "4c", 0.2505, 0.2739, 0.7393]], "relaxed_in": "r²SCAN+rVV10", "before_relaxation": {"source": "a calculated one from the Open Quantum Materials Database", "space_group": "C2", "cell": {"a": 13.408, "b": 6.101, "c": 6.156, "beta": 116.62}, "sites": [["Cd", "4c", 0.1362, 0, 0.8658], ["Sn", "4c", 0.1286, 0.5352, 0.3915], ["Sb", "2a", 0, 0.2612, 0], ["P", "2b", 0, 0.77, 0.5], ["P", "4c", 0.2499, 0.2741, 0.7389]]}}, "values": {"formation_energy_eV_per_atom": -0.111, "energy_above_hull_meV_per_atom": 25, "cohesive_energy_eV_per_atom": 2.99, "band_gap_eV": 0.46, "gap_is_direct": true, "least_direct_gap_eV": 0.46, "density_g_per_cm3": 5.16, "volume_Å3_per_atom": 27.26, "magnetic_order": "none", "formation_energy_with_spin_orbit_eV_per_atom": -0.109, "band_gap_with_spin_orbit_eV": 0.41, "least_direct_gap_with_spin_orbit_eV": 0.41, "dimensions_of_bonding": 3, "is_polar": true, "nearest_neighbours_Å": {"Sn–P": 2.52, "Cd–P": 2.56, "Sn–Sb": 2.77}, "neighbours": {"Cd": "3 P (1 at 2.56, 1 at 2.58 and 1 at 2.59 Å) and 1 Sb at 2.78 Å [CdP₃Sb tetrahedron, angles 102 to 116°]", "Sn": "3 P (1 at 2.52, 1 at 2.54 and 1 at 2.55 Å) and 1 Sb at 2.77 Å [SnP₃Sb tetrahedron, angles 106 to 112°]", "Sb": "2 Sn at 2.77 Å and 2 Cd at 2.78 Å", "P1": "2 Sn at 2.52 Å and 2 Cd at 2.56 Å", "P2": "2 Sn at 2.54 and 2.55 Å and 2 Cd at 2.58 and 2.59 Å"}, "shortest_distances_of_other_pairs_Å": {"Cd–Sn": 4.0}, "lowest_mixture_of_other_formulas": [{"formula": "CdSnP2", "space_group": "I-42d", "share_of_atoms": 0.75, "formation_energy_eV_per_atom": -0.164, "structure_is_from": "the Materials Project"}, {"formula": "CdSnSb2", "space_group": "I-42d", "share_of_atoms": 0.25, "formation_energy_eV_per_atom": -0.053, "structure_is_from": "the Materials Project"}], "energy_above_that_mixture_meV_per_atom": 25}, "notes_on_the_results": {"notes": ["With a gap as narrow as this crystal's, r²SCAN+rVV10 can put the wrong valley lowest, as it does in Ge.", "Through its 3 P, Cd shares corners with 3 Cd (Cd–P–Cd 104 to 113°) and 6 Sn. Through its 3 P, Sn shares corners with 6 Cd and 3 Sn (Sn–P–Sn 110 to 112°). That count leaves out Sb.", "The formation energy is relative to hcp Cd, grey Sn, rhombohedral Sb and black P (measured enthalpies usually start from red P or else from white P, which lies higher).", "No moments survive from a start with parallel spins.", "The band gap is direct, at Γ.", "Spin–orbit coupling changes the gap by at most a third, and on average narrows the direct gaps by under a third of the least one, so the bands are taken not to be inverted by it.", "In r²SCAN+rVV10, a gap as narrow as this crystal's is often half the real one, or less."]}, "run_times": {"relaxation_and_ground_state": ["The learned potential PET-MAD, first guess at the structure, which DFT may not use (8 atoms): 11 s on 4 vCPUs (AMD EPYC).", "r²SCAN+rVV10 single point, 4 runs (8 atoms): from 9 s (60 k-points) to 30 s (200 k-points) on 4 vCPUs (Intel Xeon), summing to 74 s.", "r²SCAN+rVV10 relaxation (8 atoms, 96 k-points, 5 steps): 22 s on 4 vCPUs (Intel Xeon 6975P-C).", "r²SCAN+rVV10 single point with band energies, 2 runs (8 atoms, 120 k-points): 10 s (bands at 5 k-points) and 34 s (bands at 180 k-points) on 4 vCPUs (Intel Xeon 6975P-C).", "r²SCAN+rVV10+SOC single point with band energies, 2 runs (8 atoms, 60 k-points): 33 s (with a search for the band edges over many further k-points) and 49 s (bands at 11 k-points) on 4 vCPUs.", "Together these used 16 vCPU-minutes."]}}